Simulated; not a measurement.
{"material": "amorphous SiO₂/largely crystalline HfO₂ with an oxide layer of 75% Ag and 25% B", "family": "dipole layers between amorphous silica and largely crystalline hafnia", "design": {"dopant": "B", "codopant": "Ag", "share": 75}, "added_cations_1e14_per_cm2": {"Ag": 5.44, "B": 1.81}, "method": "Learned potentials made this structure. NEP89 quenched the two films, and PET-MAD relaxed them, and then, with every mass set to 25 u, melted the middle of the stack at 5000 K, held it at 3200 K for 4.5 ps, cooled it to 1400 K in 9 ps and then to 100 K, and relaxed it. r²SCAN at 500 eV (PAW, Γ point, dipole correction) then relaxed it for up to 12 steps, towards 0.12 eV/Å. Atoms tagged 0 stayed where the potentials put them, and those tagged 2 moved as one body. The undoped stacks' and crystalline oxides' values were calculated beforehand in the DFT code, with the same PAW files. A threshold shift is the vacuum step of a blank, which is the same stack with a layer of HfO₂, less this stack's.", "check_against_measurements": "This method missed its check: for six elements, differences between mean shifts were 0.32 V off, where 0.25 was allowed and predicting no change gives 0.44. That supports a large change's direction, and not its size. The other quantities are unchecked. No measured shift was compared for Ag. No measured shift was compared for B.", "limits": "There is no silicon channel, gate metal or fixed charge, and the layer was put at the interface by hand. The potentials have no explicit long-range electrostatics. PET-MAD's energies favour large dipoles more than r²SCAN's do, so it probably exaggerates differences between layers. The slab's free faces can set its gap. The melt's height is fixed by an assumed volume for each oxide, which the added thickness mostly repeats.", "note": "This is one small glass. Its step scatters from glass to glass by 0.6 to 1.2 V, depending on the layer, so only the mean of many is a prediction. A state's shares are as the DFT code divides it among the atoms, and another division would give other shares.", "zero_of_the_shifts": "The blank only adds HfO₂ to HfO₂, which should shift nothing, yet its vacuum step lies 0.26 ± 0.05 V from that of the stack with no layer, for an unknown cause. So the zero of these shifts is unsure by about that much, and those from the blank were mostly more negative than the measured ones.", "threshold_shift_of_all_cells_V": {"mean": -0.777, "standard_error": 0.094, "cells": 124, "mean_from_the_stack_with_no_layer": -0.51}, "r2SCAN": {"vacuum_step_hafnia_less_silica_eV": -0.745, "slab_gap_eV": 2.52, "highest_filled_state_shares": {"Si": 0.0, "O": 0.43, "Hf": 0.04, "Ag": 0.53, "B": 0.0}, "lowest_empty_state_shares": {"Si": 0.08, "O": 0.44, "Hf": 0.02, "Ag": 0.46, "B": 0.0}, "threshold_shift_V": -1.039, "largest_force_left_eV_per_angstrom": 0.144, "dopants": {"Ag": {"effective_coordination_number": 2.98, "oxygen_bond_angstrom": 2.275, "share_of_its_oxygens_on_Si": 0.79, "share_of_its_oxygens_on_Hf": 0.5}, "B": {"effective_coordination_number": 2.99, "oxygen_bond_angstrom": 1.376, "share_of_its_oxygens_on_Si": 0.33, "share_of_its_oxygens_on_Hf": 0.67}}, "Si_O_Si_bridges": 41, "oxygens_on_one_Si": 13, "O_O_bonds": 0}, "structure_from_the_learned_potentials": {"cell_angstrom": [10.5, 10.5, 29.0], "elements": "Si Si Si O O Si O Si O O O O O Si O Si O Si O O O Si O O Si O O O O O Si Si Si O Si Si O Si O O O O Si O Si O O O O O Si Si O O O Si Si O O O Si O O Si O O O O O O O O O O Hf O Hf Hf Hf O O Hf O O O O O O Hf Hf O Hf Hf O O Hf Hf O O Hf Hf Hf O O O Hf O Hf O Hf Hf O O O O O Hf O O Hf O O O O O O O O O O Hf O O O O O Hf O O Hf O O O Hf O O O Ag O B Ag Ag Ag Ag O B Ag O", "tags": "01111111100001010101110111110010001100111110011111000000000100001001011121112222112112211221212212122121211122121112112211112121121122212122222111111111111111", "positions_angstrom": [[6.223, 4.49, 6.83], [6.305, 4.597, 9.872], [8.273, 2.528, 11.003], [5.032, 5.036, 12.886], [9.744, 9.771, 14.899], [1.078, 5.533, 11.266], [0.528, 4.766, 12.498], [8.14, 9.529, 14.851], [2.658, 8.499, 11.083], [4.187, 0.811, 6.179], [7.568, 8.087, 6.281], [6.368, 3.982, 8.358], [7.666, 4.291, 6.082], [3.445, 7.363, 11.902], [9.73, 7.758, 7.762], [4.242, 1.589, 12.225], [4.166, 2.169, 8.374], [7.159, 1.768, 13.629], [9.373, 4.705, 8.017], [3.132, 4.936, 18.492], [3.285, 0.645, 13.146], [2.699, 0.402, 14.671], [4.89, 8.663, 6.635], [7.792, 8.088, 14.16], [6.574, 2.991, 16.434], [6.9, 6.085, 10.314], [4.932, 2.987, 16.249], [7.835, 1.058, 10.512], [3.679, 10.112, 8.473], [10.27, 10.38, 7.49], [7.274, 10.267, 9.737], [9.988, 9.17, 8.504], [6.169, 7.696, 7.09], [6.127, 0.39, 8.655], [6.231, 7.603, 10.283], [4.086, 4.535, 11.732], [9.416, 6.224, 5.733], [9.2, 7.764, 6.228], [9.544, 3.123, 10.205], [2.83, 5.748, 11.477], [2.195, 9.38, 15.038], [0.553, 7.062, 11.014], [1.084, 8.62, 10.715], [8.571, 9.499, 9.181], [10.389, 3.931, 9.029], [4.895, 7.387, 11.178], [6.725, 9.095, 10.802], [7.059, 3.559, 10.823], [0.973, 4.835, 9.791], [8.373, 2.33, 12.636], [9.216, 4.729, 6.386], [3.746, 9.859, 6.853], [6.428, 7.874, 8.714], [5.076, 3.48, 6.225], [2.205, 9.547, 6.312], [0.645, 10.102, 6.157], [0.906, 2.618, 6.487], [0.977, 9.071, 9.124], [0.717, 1.18, 5.685], [4.733, 4.569, 10.254], [3.995, 2.358, 6.753], [5.842, 6.102, 6.792], [2.51, 2.918, 6.361], [4.596, 0.791, 9.136], [3.492, 3.049, 12.041], [0.59, 2.769, 8.107], [10.373, 3.712, 5.81], [0.168, 9.572, 11.585], [10.183, 8.895, 5.462], [4.35, 7.062, 16.082], [4.431, 0.928, 10.741], [3.262, 7.375, 13.46], [9.906, 4.88, 21.716], [4.343, 1.004, 19.871], [6.2, 8.138, 19.543], [9.836, 5.828, 18.001], [1.157, 0.745, 22.009], [6.406, 8.653, 23.106], [2.902, 3.407, 23.108], [6.406, 10.127, 21.717], [4.877, 6.19, 19.93], [10.15, 2.247, 19.248], [6.405, 2.155, 21.524], [1.407, 8.575, 19.656], [1.121, 6.113, 19.894], [4.654, 2.11, 23.481], [1.156, 2.115, 23.482], [3.22, 2.183, 17.653], [6.624, 5.121, 18.952], [9.905, 3.409, 23.109], [2.907, 10.13, 21.723], [10.099, 7.542, 19.301], [6.402, 3.406, 23.108], [4.142, 8.634, 19.321], [1.156, 7.363, 23.482], [9.909, 8.658, 23.11], [2.653, 10.09, 19.305], [2.906, 2.157, 21.523], [7.565, 9.582, 16.354], [4.655, 0.743, 22.008], [4.653, 5.992, 22.002], [6.272, 1.565, 19.374], [6.409, 7.404, 21.519], [6.933, 1.804, 17.482], [8.151, 2.11, 23.48], [1.349, 5.068, 17.514], [8.005, 6.14, 19.971], [3.246, 3.086, 19.429], [8.156, 7.36, 23.475], [1.155, 5.996, 22.006], [2.637, 7.28, 15.454], [1.152, 4.557, 23.535], [1.906, 7.085, 17.491], [5.372, 3.432, 19.304], [1.868, 5.334, 15.62], [4.654, 4.551, 23.53], [2.939, 6.941, 19.325], [10.248, 3.65, 17.363], [9.912, 2.159, 21.525], [2.906, 8.656, 23.108], [1.327, 1.255, 14.99], [1.272, 3.429, 19.339], [7.474, 0.229, 13.956], [3.865, 0.999, 15.642], [8.154, 4.553, 23.531], [8.264, 1.071, 19.809], [9.908, 10.13, 21.722], [8.318, 8.645, 19.528], [10.008, 8.866, 17.649], [6.405, 4.877, 21.716], [8.325, 10.1, 18.132], [6.923, 4.451, 17.013], [4.657, 7.358, 23.475], [2.904, 7.407, 21.522], [9.916, 7.409, 21.522], [6.436, 6.924, 18.062], [8.154, 5.992, 22.004], [1.152, 0.88, 19.914], [2.902, 4.879, 21.72], [8.155, 0.742, 22.009], [4.658, 9.8, 23.533], [8.154, 9.802, 23.534], [1.158, 9.805, 23.538], [0.506, 10.239, 16.454], [7.197, 2.695, 14.955], [6.345, 10.062, 18.8], [9.886, 0.965, 17.649], [1.013, 3.298, 13.996], [5.703, 1.823, 12.892], [3.968, 2.03, 16.532], [6.512, 6.567, 13.276], [4.653, 5.037, 15.134], [6.546, 7.24, 15.912], [9.178, 8.219, 12.488], [8.626, 3.839, 19.008], [9.431, 4.488, 18.093], [10.487, 0.774, 12.993], [2.165, 10.175, 17.479]]}, "structure_after_r2SCAN": {"cell_angstrom": [10.5, 10.5, 29.0], "elements": "Si Si Si O O Si O Si O O O O O Si O Si O Si O O O Si O O Si O O O O O Si Si Si O Si Si O Si O O O O Si O Si O O O O O Si Si O O O Si Si O O O Si O O Si O O O O O O O O O O Hf O Hf Hf Hf O O Hf O O O O O O Hf Hf O Hf Hf O O Hf Hf O O Hf Hf Hf O O O Hf O Hf O Hf Hf O O O O O Hf O O Hf O O O O O O O O O O Hf O O O O O Hf O O Hf O O O Hf O O O Ag O B Ag Ag Ag Ag O B Ag O", "tags": "01111111100001010101110111110010001100111110011111000000000100001001011121112222112112211221212212122121211122121112112211112121121122212122222111111111111111", "positions_angstrom": [[6.223, 4.49, 6.83], [6.312, 4.639, 9.859], [8.272, 2.552, 10.943], [5.032, 5.148, 12.917], [9.755, 10.021, 14.666], [1.087, 5.589, 11.234], [0.482, 4.89, 12.476], [8.161, 9.736, 14.684], [2.654, 8.556, 11.102], [4.187, 0.811, 6.179], [7.568, 8.087, 6.281], [6.368, 3.982, 8.358], [7.666, 4.291, 6.082], [3.474, 7.434, 11.9], [9.73, 7.758, 7.762], [4.266, 1.714, 12.162], [4.166, 2.169, 8.374], [7.177, 1.927, 13.513], [9.373, 4.705, 8.017], [3.155, 5.365, 18.274], [3.32, 0.745, 13.048], [2.733, 0.59, 14.567], [4.89, 8.663, 6.635], [7.779, 8.258, 14.113], [6.601, 3.314, 16.192], [6.937, 6.109, 10.31], [4.974, 3.215, 15.951], [7.841, 1.075, 10.481], [3.679, 10.112, 8.473], [10.27, 10.38, 7.49], [7.276, 10.276, 9.732], [9.988, 9.17, 8.504], [6.169, 7.696, 7.09], [6.127, 0.39, 8.655], [6.251, 7.617, 10.284], [4.113, 4.639, 11.746], [9.416, 6.224, 5.733], [9.2, 7.764, 6.228], [9.56, 3.121, 10.177], [2.828, 5.826, 11.495], [2.157, 9.589, 14.884], [0.558, 7.103, 10.963], [1.088, 8.656, 10.714], [8.571, 9.499, 9.181], [10.389, 3.931, 9.029], [4.894, 7.416, 11.133], [6.737, 9.11, 10.8], [7.058, 3.575, 10.773], [0.98, 4.843, 9.783], [8.431, 2.42, 12.553], [9.216, 4.729, 6.386], [3.746, 9.859, 6.853], [6.428, 7.874, 8.714], [5.076, 3.48, 6.225], [2.205, 9.547, 6.312], [0.645, 10.102, 6.157], [0.906, 2.618, 6.487], [0.977, 9.071, 9.124], [0.717, 1.18, 5.685], [4.748, 4.666, 10.257], [3.995, 2.358, 6.753], [5.842, 6.102, 6.792], [2.51, 2.918, 6.361], [4.596, 0.791, 9.136], [3.49, 3.154, 11.983], [0.59, 2.769, 8.107], [10.373, 3.712, 5.81], [0.155, 9.599, 11.568], [10.183, 8.895, 5.462], [4.11, 7.427, 16.415], [4.458, 0.979, 10.721], [3.363, 7.496, 13.464], [9.965, 5.367, 21.448], [4.4, 1.469, 19.62], [6.257, 8.568, 19.271], [9.752, 6.189, 17.787], [1.216, 1.232, 21.741], [6.465, 9.14, 22.838], [2.961, 3.894, 22.84], [6.465, 10.614, 21.448], [4.953, 6.668, 19.64], [10.179, 2.632, 18.979], [6.464, 2.642, 21.255], [1.462, 9.014, 19.399], [1.16, 6.531, 19.623], [4.713, 2.597, 23.213], [1.214, 2.602, 23.213], [3.264, 2.531, 17.421], [6.652, 5.594, 18.645], [9.964, 3.896, 22.84], [2.966, 10.617, 21.454], [10.096, 7.926, 19.038], [6.461, 3.892, 22.84], [4.182, 9.089, 19.029], [1.215, 7.85, 23.214], [9.968, 9.144, 22.842], [2.698, 10.521, 19.054], [2.965, 2.644, 21.254], [7.566, 9.914, 16.169], [4.714, 1.23, 21.74], [4.712, 6.478, 21.733], [6.328, 2.025, 19.141], [6.468, 7.89, 21.251], [7.03, 2.192, 17.269], [8.21, 2.597, 23.211], [1.268, 5.399, 17.439], [8.039, 6.636, 19.704], [3.31, 3.509, 19.167], [8.215, 7.847, 23.207], [1.214, 6.483, 21.737], [2.542, 7.524, 15.398], [1.21, 5.044, 23.266], [1.644, 7.46, 17.303], [5.398, 3.881, 19.014], [1.868, 5.593, 15.544], [4.713, 5.038, 23.261], [2.988, 7.402, 18.983], [10.14, 3.998, 17.187], [9.97, 2.646, 21.256], [2.965, 9.142, 22.84], [1.387, 1.495, 14.834], [1.307, 3.851, 19.008], [7.42, 0.368, 13.772], [3.917, 1.185, 15.509], [8.213, 5.04, 23.262], [8.33, 1.519, 19.563], [9.967, 10.617, 21.453], [8.358, 9.116, 19.335], [9.973, 9.219, 17.416], [6.464, 5.364, 21.448], [8.338, 10.523, 17.915], [6.852, 4.823, 16.697], [4.716, 7.845, 23.206], [2.963, 7.894, 21.253], [9.975, 7.896, 21.254], [6.554, 7.395, 17.762], [8.213, 6.479, 21.735], [1.209, 1.354, 19.643], [2.961, 5.366, 21.451], [8.214, 1.228, 21.74], [4.717, 10.287, 23.265], [8.213, 10.289, 23.266], [1.217, 10.292, 23.27], [0.499, 10.526, 16.251], [7.286, 2.927, 14.77], [6.38, 10.517, 18.575], [9.934, 1.322, 17.409], [0.971, 3.391, 13.85], [5.718, 2.014, 12.796], [4.01, 2.289, 16.316], [6.536, 6.639, 13.417], [4.71, 5.48, 15.267], [5.978, 8.141, 15.647], [9.114, 8.234, 12.387], [8.485, 4.268, 18.783], [9.322, 4.871, 17.879], [10.535, 0.937, 12.78], [2.168, 10.535, 17.236]]}, "run_times": ["melt and quench of 2 cells with the learned potential PET-MAD, 64 runs (158 atoms): 3,214 to 6,331 s each on 4 vCPUs (AMD EPYC, Intel Xeon).", "r²SCAN relaxation, 126 runs (158 atoms): 135 to 856 s each on 16 vCPUs (AMD EPYC, Intel Xeon).", "HSE06 single point, 4 runs (158 atoms): 378 to 540 s each on 16 vCPUs (AMD EPYC)."]}